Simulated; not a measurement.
{"formula": "CaAg3Rh4O12", "space_group": "Im-3", "property": "electric field gradients and quadrupole couplings", "method": {"name": "r²SCAN", "program": "dft", "known_error": "In our tests on 74 crystals, none a known magnet or with a U, 83 quadrupole couplings lay typically 10% from the measured ones, but small ones can be far off, and in four salts with nearly degenerate d orbitals Fe's Mössbauer splittings were mostly 1.6 to 3 times too large."}, "notes": ["The gradients are for atoms at rest. Vzz is the tensor's principal value of largest size. A coupling is the size of eQVzz/h, for the isotope's tabulated quadrupole moment Q (Stone, IAEA, INDC(NDS)-0833, 2021).", "The gradients are those of the magnetic state, whose order, uneven filling of the orbitals or slight distortion can give a site a gradient or an asymmetry that the structure's symmetry forbids. Where it makes a site's atoms differ, the largest is given. An NQR line leaves out the hyperfine field of that order, which would split it.", "The remaining notes are on the crystal's structure and ground state.", "Without a U, r²SCAN can turn an insulating oxide or halide with moments into a metal.", "r²SCAN can give a metal moments that are too large, or that the real one lacks, and can choose the wrong order."], "caution": "Some of these results are doubtful; see the notes after them.", "values": {"sites": {"Ag": {"Vzz_1e21_V_per_m2": 4.42, "asymmetry": 0.26}, "Ca": {"Vzz_1e21_V_per_m2": 0.0}, "Rh": {"Vzz_1e21_V_per_m2": -1.79, "asymmetry": 0.0}, "O": {"Vzz_1e21_V_per_m2": -13.8, "asymmetry": 0.13, "Vzz_axis": "at 84° to its shortest bond (to Rh)", "isotope": "17O", "quadrupole_coupling_size_MHz": 8.53, "highest_NQR_line_MHz": 2.55}}}, "structure": {"cell": {"a": 7.571}, "sites": [["Ag", "6b", 0, 0.5, 0.5], ["Ca", "2a", 0, 0, 0], ["Rh", "8c", 0.25, 0.25, 0.25], ["O", "24g", 0, 0.1748, 0.2959]], "relaxed_in": "r²SCAN", "starting_structure": "a calculated one from the Open Quantum Materials Database"}, "ground_state": {"method": "r²SCAN", "program": "dft", "energy_above_hull_meV_per_atom": 24, "magnetic_order": "ferromagnetic", "kind_of_order_is_decided_in_this_method": false}, "notes_on_the_results": {"notes": ["Among the atoms of O, Vzz lies along 6 different directions.", "By Löwdin's projections, O's p orbital along the axis of Vzz holds 1.85 electrons, and the two across it 1.54 each on average. These counts move charge from anions to cations, so they compare only between sites with like neighbours, and to about 0.03 electron. In our tests such counts followed large changes of a gradient, but not always those of about 10%.", "At Ag and Rh, a coarser mesh of k-points may change the gradient by up to a quarter, or by 0.04 × 10²¹ V/m² where it is small.", "The remaining notes are on the crystal's structure and ground state.", "The magnetic order is undecided, since the lowest states are too close to rank with confidence."]}, "run_times": {"this_property": ["r²SCAN single point with electric field gradients, 2 runs (20 atoms, spin-polarised): 14 s (8×8×8 k-mesh) and 54 s (864 k-points) on 16 vCPUs.", "r²SCAN single point (20 atoms, 8×8×8 k-mesh, spin-polarised): 17 s on 16 vCPUs (AMD EPYC).", "Together these used 23 vCPU-minutes."]}}